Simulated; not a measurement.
{"formula": "Tl2GeSe3", "space_group": "P-1", "property": "point defect", "of": {"defect": "Mn on Ge's site"}, "method": {"name": "HSE06 supercell at one k-point, with the atoms held where r²SCAN+rVV10 left them after a search in PBEsol, and corrected for its size", "program": "VASP 6.6.1, with our DFT code for the band gap and the permittivities, and pydefect 0.10.1 for the correction", "known_error": "Twelve levels of V to Ni in five semiconductors, none an oxide or halide, lay 0.2 eV too near the valence band on average and up to 0.75."}, "notes": ["Charges from +3 to −3 were calculated, in a supercell of 48 atoms whose images lie 11.2 Å apart. There, at one mean-value k-point, away from Γ, VASP relaxed 41 defect structures with PBEsol, and then, with r²SCAN+rVV10, the best at each charge that the defect held. A relaxation stops, often at its first step in the second functional, once it is predicted to gain under 4 meV more in the first or 8 meV in the second, and that gain is counted. One that runs out of steps may have up to 50 meV left. The size correction (after Kumagai and Oba) uses a static permittivity of 15 to 28 by axis.", "Only the nearest neighbours are listed, so longer bonds may be left out.", "The remaining notes are on the crystal's structure and ground state.", "The gap in r²SCAN+rVV10 is typically 20 to 30% too narrow, by our tests."], "caution": "Some of these results are doubtful; see the notes after them.", "values": {"host_band_gap_eV": 1.6, "stable_charges": null, "transition_levels": [{"charges": "+3/0", "above_valence_band_eV": null, "below_conduction_band_eV": null}, {"charges": "0/-1", "above_valence_band_eV": null, "below_conduction_band_eV": null}, {"charges": "-1/-2", "above_valence_band_eV": null, "below_conduction_band_eV": null}]}, "structure": {"cell": {"a": 6.893, "b": 6.885, "c": 8.728, "alpha": 91.09, "beta": 110.97, "gamma": 113.61}, "sites": [["Tl", "2i", 0.1126, 0.4422, 0.3322], ["Tl", "2i", 0.2503, 0.1778, 0.8938], ["Ge", "2i", 0.4318, 0.0483, 0.3126], ["Se", "2i", 0.2245, 0.9656, 0.4932], ["Se", "2i", 0.2357, 0.7755, 0.0794], ["Se", "2i", 0.4842, 0.6025, 0.7353]], "relaxed_in": "r²SCAN+rVV10", "starting_structure": "a calculated one from the Materials Project"}, "ground_state": {"method": "r²SCAN+rVV10", "program": "our DFT code", "energy_above_hull_meV_per_atom": 0, "magnetic_order": "none"}, "notes_on_the_results": {"notes": ["VASP then ran HSE06 on six of the defect's structures and on the perfect cell, with the atoms held. Those are the states that were stable in r²SCAN or might become so, with any other spin that lay lowest in PBEsol but that neither of the two could hold, and the hybrid hasn't tested any other charge. The valence-band top is the perfect cell's highest level, moved by r²SCAN's step from its k-point to the true top, and the gap of 1.6 eV is HSE06's by our DFT code. These values leave out spin–orbit coupling, which narrows the ground state's gap by 0.04 eV.", "As the Fermi level rises through the gap, the defect's charge seems to go from +3 to 0, then −1, then −2. (+3/0) isn't settled: at a charge of +2, a further electron may well be held like the one before it, but this method can't show by how much. Whatever that state's energy, the charges +3 and +1 cross 0.08 eV above the valence-band top and 1.52 eV below the conduction-band bottom. The charge of 0 may not be stable at all, since the state at a charge of +2 may lie lower. (0/−1) isn't settled, and came out 0.14 eV above the valence-band top and 1.46 eV below the conduction-band bottom. (−1/−2) isn't settled, and came out 0.52 eV above the valence-band top and 1.08 eV below the conduction-band bottom.", "Counting from the valence-band top, the study from r²SCAN+rVV10's energies, in the same gap, has (+1/0) at 0.18 eV; (0/−1) at 0.36 eV; (−1/−2) at 0.71 eV.", "At a charge of +3, with two unpaired electrons and 71% of the atoms' spin on one Mn, it has 4 Se at 2.28 to 2.38 Å, where Ge had 4 Se at 2.31 to 2.42 Å, and one Se atom has moved 1.0 Å off its site. At a charge of 0, with three unpaired electrons and 83% of the atoms' spin on one Mn, it has 4 Se at 2.30 to 2.42 Å, where Ge had 4 Se at 2.31 to 2.42 Å. At a charge of −1, with four unpaired electrons and 93% of the atoms' spin on one Mn, it has 4 Se at 2.38 to 2.48 Å, where Ge had 4 Se at 2.31 to 2.42 Å. At a charge of −2, with five unpaired electrons and 97% of the atoms' spin on one Mn, it has 4 Se at 2.46 to 2.56 Å, where Ge had 4 Se at 2.31 to 2.42 Å.", "At a charge of +3, HSE06 leaves a force of 0.8 eV/Å, net of any in the perfect cell, on an atom, so that state might gain up to some tenths of an eV by relaxing.", "Where Mn has a partly filled d or f shell, its levels are less sure, since its structures and spins come from semilocal functionals, and a hybrid too can misplace such a shell. At a charge of +3 the host's own atoms have taken moments in the hybrid, which the runs without spin lack. That can make it far too stable, so these levels and energies can't be trusted.", "These further numbers aren't settled. A state at a charge of −3 isn't counted, since a carrier is held only weakly or loosely, and a distortion that wasn't calculated might trap it. If it is counted, then by HSE06's own states, at +3, +1, 0, −1, −2 and −3, (+3/0) lies 0.02 eV above the valence-band top, and the uncounted state at a charge of −3 misses being stable by 0.42 eV. The energy of so spread an electron depends on the cell. At its one k-point, the perfect crystal's lowest empty level lies 0.34 eV above the conduction-band bottom, and the electron gains up to 0.09 eV by exchange with itself."]}, "run_times": {"this_property": ["Our DFT code, r²SCAN single point (12 atoms, 36 k-points): 15 s on 4 vCPUs (AMD EPYC).", "Our DFT code, r²SCAN single point (12 atoms, 120 k-points): 12 s on 16 vCPUs (AMD EPYC).", "Our DFT code, r²SCAN single point with band energies, 3 runs (12 atoms, 36 k-points): from 11 s (bands at 75 k-points) to 15 s (bands at 106 k-points) on 16 vCPUs (AMD EPYC), summing to 39 s.", "Our DFT code, HSE06 single point with band energies (12 atoms, 48 k-points, bands at 5 k-points): 2.6 min on 32 vCPUs (Intel Xeon).", "Our DFT code, r²SCAN single point with band energies (12 atoms, 60 k-points, bands at 4 k-points): 34 s on 4 vCPUs (Intel Xeon).", "Our DFT code, r²SCAN DFPT Γ-point phonons, permittivity and Born charges with their ground state (12 atoms, 80 k-points, 180-point k-mesh for the density and further k-points of its own for the field's response): 2.4 min on 16 vCPUs (AMD EPYC).", "Our DFT code, r²SCAN DFPT Γ-point phonons with their ground state (12 atoms, 280 k-points): 3.2 min on 16 vCPUs (AMD EPYC).", "pydefect, finite-size charge corrections, 49 runs: 2 to 3 s each on 4 vCPUs, summing to 1.9 min.", "Its runs, timed or not, include those on the perfect crystal, and the semilocal search for the defect's structures."]}}